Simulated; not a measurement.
{"formula": "Ag2VI3O11", "space_group": "Pbca", "property": "relaxed structure and ground state", "method": {"name": "revPBE+D3", "program": "dft", "in_general": "The crystal is relaxed with density functional theory in a plane-wave PAW code, using revPBE+D3, with spin. That is revPBE, a GGA functional, with the D3(BJ) correction for dispersion forces. DFT starts from a learned potential's guess (PET-MAD or PET-OMat) where that lies near the starting structure, and from the starting structure too where the guess goes far. A few collinear magnetic orders are tried wherever a moment survives, and the relaxation keeps the starting symmetry unless such an order lowers it. All this is at 0 K, for perfectly ordered crystals, without zero-point energy, spin–orbit coupling or a Hubbard U."}, "values": {"volume_Å3_per_atom": 14.36, "density_g_per_cm3": 5.6, "formation_energy_eV_per_atom": -0.604, "band_gap_eV": 1.0, "least_direct_gap_eV": 1.02, "magnetic_order": "none"}, "structure": {"cell": {"a": 7.134, "b": 35.163, "c": 7.785}, "sites": [["Ag", "8c", 0.0501, 0.0816, 0.2248], ["Ag", "8c", 0.0435, 0.2396, 0.7808], ["V", "8c", 0.0473, 0.5818, 0.7829], ["I", "8c", 0.1913, 0.6826, 0.0504], ["I", "8c", 0.2001, 0.6486, 0.5341], ["I", "8c", 0.247, 0.0057, 0.0159], ["O", "8c", 0.0167, 0.1203, 0.8746], ["O", "8c", 0.0539, 0.6881, 0.464], ["O", "8c", 0.0524, 0.5306, 0.9022], ["O", "8c", 0.0523, 0.0372, 0.951], ["O", "8c", 0.0688, 0.1861, 0.4162], ["O", "8c", 0.0879, 0.6069, 0.9539], ["O", "8c", 0.1897, 0.6895, 0.815], ["O", "8c", 0.2017, 0.6213, 0.3307], ["O", "8c", 0.222, 0.5298, 0.2269], ["O", "8c", 0.2296, 0.7327, 0.1062], ["O", "8c", 0.2317, 0.0746, 0.6926]], "relaxed_in": "revPBE+D3", "starting_structure": "a measured one from the Crystallography Open Database", "before_relaxation": {"space_group": "Pbca", "cell": {"a": 7.172, "b": 35.245, "c": 7.776}, "sites": [["Ag", "8c", 0.0529, 0.0834, 0.2249], ["Ag", "8c", 0.0536, 0.2385, 0.7829], ["V", "8c", 0.0485, 0.5805, 0.7778], ["I", "8c", 0.1777, 0.6847, 0.0531], ["I", "8c", 0.1871, 0.6484, 0.5332], ["I", "8c", 0.2482, 0.0076, 0.0165], ["O", "8c", 0.0179, 0.1196, 0.8801], ["O", "8c", 0.0458, 0.6867, 0.4612], ["O", "8c", 0.0545, 0.5301, 0.9022], ["O", "8c", 0.0561, 0.0369, 0.9447], ["O", "8c", 0.0747, 0.1869, 0.4173], ["O", "8c", 0.0835, 0.6055, 0.947], ["O", "8c", 0.1813, 0.6896, 0.8229], ["O", "8c", 0.202, 0.6213, 0.3351], ["O", "8c", 0.2211, 0.5312, 0.2225], ["O", "8c", 0.2207, 0.7336, 0.1053], ["O", "8c", 0.2348, 0.0738, 0.6925]]}}, "measured": ["The calculation began from the structure of COD 7024504 (Sun et al., Dalton transactions (Cambridge, England : 2003), 2010, doi:10.1039/b917907k)."], "notes_on_the_results": {"notes": ["Relaxed Ag₂VI₃O₁₁: space group Pbca, 136 atoms in the primitive cell, 14.36 Å³ per atom, 5.60 g/cm³", "Neighbours: Ag1 and Ag2 have 6 O at 2.31 to 2.83 Å [1 more O at 3.02 to 3.06 Å]. V has 6 O (5 at 1.62 to 2.03 and 1 at 2.51 Å) [VO₆ octahedron, uneven bonds, angles 73 to 104°]. I1 and I3 have 3 O at 1.84 to 1.90 Å [IO₃ trigonal pyramid]. I2 has 4 O (3 at 1.82 to 1.97 and 1 at 2.30 Å). O1 and O3 have 1 V at 1.88 to 2.03 Å and 1 I at 1.90 to 1.97 Å (V–O–I 114 to 130°). O2 has 1 I at 1.82 Å and 1 Ag at 2.78 Å (I–O–Ag 115°). O4 has 1 I at 1.85 Å, 1 V at 2.51 Å and 1 Ag at 2.64 Å. O5 has 2 I at 1.88 and 2.30 Å (128° apart) and 1 Ag at 2.83 Å. O6 has 1 V at 1.62 Å and 1 Ag at 2.83 Å (V–O–Ag 119°). O7, O8 and O10 have 1 I at 1.84 to 1.85 Å and 2 Ag at 2.31 to 2.61 Å. O9 has 1 I at 1.86 Å and 2 Ag at 2.44 and 2.69 Å. O11 has 2 V at 1.74 and 2.02 Å (147° apart). The shortest Ag–Ag distance is 3.59 Å, V–V 3.60 Å and Ag–V 3.90 Å.", "The strongest bonds, judged by their lengths, form layers, and the shortest contact between those is I–O at 2.58 Å.", "DFT ends in this structure both from the starting structure and from a learned potential's guess.", "Formation energy: −0.604 eV per atom, from fcc Ag (space group Fm-3m), bcc V (space group Im-3m), solid I₂ (space group Cmce) and O₂ molecules.", "Magnetism: no moments. No lower state came from starting with parallel or opposed spins.", "Band gap (revPBE+D3): 1.00 eV, indirect, from Γ to a point near k = (0.25, 0, 0). At their nearest, the two edges' k-points lie 0.22 Å⁻¹ apart. The least direct gap is 1.02 eV, at a point near k = (0.13, 0, 0). Here k is in the reciprocal axes of the conventional cell."]}, "run_times": {"this_calculation": ["The learned potential PET-OMat, first guess at the structure, which DFT may not use (136 atoms): 37 s on 4 vCPUs (AMD EPYC).", "revPBE+D3 single point, 4 runs (136 atoms): from 38 s (9 k-points, light settings) to 5.7 min (12 k-points, spin-polarised) on 16 vCPUs, summing to 9.3 min.", "revPBE+D3 relaxation, 4 runs (136 atoms): from 81 s to 7.9 min (both of those: 9 k-points, 9 steps) on 16 vCPUs, summing to 15 min.", "revPBE+D3 single point with band energies, 2 runs (136 atoms, 12 k-points): 1.9 min (bands at 17 k-points) and 2.0 min (bands at 31 k-points) on 16 vCPUs (AMD EPYC).", "s-dftd3, D3 dispersion energies at several volumes (136 atoms): 2 s on 4 vCPUs (Intel Xeon).", "Together these used 7.6 vCPU-hours."]}}